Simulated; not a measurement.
{"formula": "Mg2ZnCrN4", "space_group": "I-42m", "property": "band gap under pressure", "method": {"name": "r²SCAN, from cells of slightly less and more volume with the shape and atoms relaxed, at 0 K", "program": "dft", "known_error": "In our tests of r²SCAN on nine mostly stiff crystals without moments, the gap's dE/d ln V was on average 1.0 eV from the measured one and its dE/dP 7 meV per GPa, though a soft crystal's error per GPa can be many times that."}, "structure": {"cell": {"a": 4.562, "c": 9.011}, "sites": [["Mg", "4d", 0, 0.5, 0.25], ["Zn", "2a", 0, 0, 0], ["Cr", "2b", 0, 0, 0.5], ["N", "8i", 0.221, 0.221, 0.3895]], "relaxed_in": "r²SCAN", "starting_structure": "a calculated one from the Alexandria database"}, "values": {"gap_slope_with_pressure_meV_per_GPa": 7.4, "gap_slope_with_log_volume_eV": -1.09, "least_direct_gap_slope_with_log_volume_eV": -1.9, "hydrostatic_bulk_modulus_GPa": 147}, "ground_state": {"method": "r²SCAN", "program": "dft", "energy_above_hull_meV_per_atom": 37, "band_gap_eV": 1.07, "magnetic_order": "none"}, "notes_on_the_results": {"notes": ["With 2% less and more volume (steps of 0.02 in ln V), and the shape and atoms relaxed, the pressure changes by +3.06 and −2.81 GPa, which is a bulk modulus of 147 GPa. Each 1% of volume changes a by 0.34% and c by 0.32%.", "The r²SCAN gap changes by +21 meV when squeezed and by −22 meV when stretched, so dE/d ln V is −1.09 eV and dE/dP is 7.4 meV per GPa.", "The least direct gap changes by +37 meV when squeezed and by −39 meV when stretched, so its dE/d ln V is −1.90 eV and its dE/dP is 12.9 meV per GPa.", "The remaining notes are on the crystal's structure and ground state.", "At its size, the gap in r²SCAN is typically 20 to 40% too narrow, by our tests, and can be under half the real one."]}, "run_times": {"this_property": ["r²SCAN relaxation in a fixed cell, 5 runs (8 atoms, 400 k-points): from 10 s (1 step) to 21 s (4 steps) on 4 vCPUs (Intel Xeon), summing to 74 s.", "r²SCAN single point with band energies, 3 runs (8 atoms, 5×5×5 k-mesh, bands at 41 k-points): 5 to 7 s each on 4 vCPUs (Intel Xeon), summing to 17 s.", "Together these used 6.1 vCPU-minutes."]}}